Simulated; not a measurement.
{"formula": "Mn5Fe5Si6", "space_group": "Amm2", "property": "magnetic moments under pressure", "method": {"name": "r²SCAN, from cells of slightly less and more volume with the shape and atoms relaxed, at 0 K", "program": "dft", "known_error": "In our tests of r²SCAN on three strongly magnetic metals, the net moment's fall with pressure was within 12% of the measured one in two of them, but three times too small in YFe₂, and in 29 crystals whose d ln m/d ln V was 1 or more, another meta-GGA found no magnetic order in half, and typically differed by a factor of two in the rest."}, "notes": ["The remaining notes are on the crystal's structure and ground state.", "r²SCAN puts the magnetic metals Cr, Fe and Co too low in energy beside many of their compounds, so one that has been made can seem unstable, most of all where that element is among its competing phases.", "r²SCAN can give a metal moments that are too large, or that the real one lacks, and can choose the wrong order."], "caution": "The crystal's structure or ground state is in some doubt; see the notes after the results.", "values": {"log_moment_slope_with_log_volume": 1.12, "hydrostatic_bulk_modulus_GPa": 150}, "structure": {"cell": {"a": 4.691, "b": 11.799, "c": 6.949}, "sites": [["Mn", "2a", 0, 0, 0], ["Mn", "4d", 0, 0.1163, 0.362], ["Mn", "4e", 0.5, 0.1173, 0.1283], ["Fe", "2b", 0.5, 0, 0.4961], ["Fe", "8f", 0.2496, 0.1692, 0.748], ["Si", "2a", 0, 0, 0.6486], ["Si", "2b", 0.5, 0, 0.8394], ["Si", "4d", 0, 0.2015, 0.0441], ["Si", "4e", 0.5, 0.197, 0.4493]], "relaxed_in": "r²SCAN", "starting_structure": "a calculated one from the Materials Project"}, "ground_state": {"method": "r²SCAN", "program": "dft", "energy_above_hull_meV_per_atom": 10, "magnetic_order": "ferromagnetic"}, "notes_on_the_results": {"notes": ["With 2% less and more volume (steps of 0.02 in ln V), and the shape and atoms relaxed, in the same magnetic order, the pressure changes by +3.28 and −2.74 GPa, which is a bulk modulus of 150 GPa. Each 1% of volume changes a by 0.34%, b by 0.38% and c by 0.28%.", "The integral of the spin density's size, which is 1.76 μB per atom, changes by −2.03% when squeezed and by +2.46% when stretched, so d ln m/d ln V is 1.12. The net moment changes by −0.465 and +0.608 μB per formula unit.", "The remaining notes are on the crystal's structure and ground state.", "Learned potentials relaxed some other structures of this formula and put them higher, and DFT didn't calculate them, so one may still be lower."]}, "run_times": {"this_property": ["r²SCAN relaxation in a fixed cell, 8 runs (16 atoms, 504 k-points, spin-polarised): from 46 s (2 steps) to 2.3 min (5 steps) on 16 vCPUs (AMD EPYC), summing to 13 min."]}}